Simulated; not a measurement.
{"formula": "PoBr", "space_group": "C2/m", "property": "Bader charges", "method": {"name": "r²SCAN+rVV10, with Bader's analysis of the density", "program": "our DFT code", "known_error": "In our tests on over 100 crystals, our DFT code's and VASP's mean charges of an element differed by 0.01 e in the median, and by about 0.3 e at most, in perchlorates, where our DFT code's match a calculation with all the electrons."}, "notes": ["Sites are numbered by element in the order of the structure's list, and are given only where an element's atoms differ by 0.05 e or more.", "A Bader charge is not an oxidation state: in a salt it's usually smaller, and in an alloy it also counts how the atoms share the space.", "Our own script averages the atoms' charges, and gives any maximum of the density on a bond between two like atoms of a non-metal or metalloid to those atoms.", "The values leave out spin–orbit coupling.", "The remaining notes are on the crystal's structure and ground state.", "Nearly all the compounds of Po from which the hull is built are copies of like elements' compounds, so a missing competing phase is likelier than usual.", "The ground state's two gaps alone don't show whether spin–orbit coupling has inverted the bands.", "Without spin–orbit coupling, the gap in r²SCAN+rVV10 of a compound of Pb, Bi or Po can be far wider than the real one, as it is in PbTe and Bi₂Te₃.", "With spin–orbit coupling a gap in r²SCAN+rVV10 is usually too narrow, unless the bands are inverted, so it needn't be nearer the real one than the gap without."], "values": {"mean_charges_e": {"Po": 0.49, "Br": -0.49}, "charges_of_unlike_sites_e": {"Po1": 0.53, "Po2": 0.44, "Br1": -0.43, "Br2": -0.54}, "mean_basin_volumes_Å3": {"Po": 33.0, "Br": 36.2}}, "structure": {"cell": {"a": 14.548, "b": 4.265, "c": 11.089, "beta": 126.48}, "sites": [["Po", "4i", 0.0745, 0, 0.344], ["Po", "4i", 0.298, 0, 0.7002], ["Br", "4i", 0.1083, 0, 0.9459], ["Br", "4i", 0.3586, 0, 0.3171]], "relaxed_in": "r²SCAN+rVV10", "starting_structure": "a guess, made by putting other elements into another crystal's structure, with its cell estimated from like compounds, by learned potentials and a fit to DFT's volumes"}, "ground_state": {"method": "r²SCAN+rVV10", "program": "our DFT code", "energy_above_hull_meV_per_atom": 18, "magnetic_order": "none"}, "run_times": {"this_property": ["Our DFT code, r²SCAN+rVV10 single point with Bader charges (8 atoms, 160 k-points): 54 s on 4 vCPUs (Intel Xeon)."]}}